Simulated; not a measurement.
{"formula": "Ba6N3Br2Cl", "space_group": "C2/m", "property": "relaxed structure and formation energy", "method": {"name": "r²SCAN+rVV10", "program": "dft"}, "notes": ["A learned potential took the relaxation's first steps, and DFT finished it. No distortion of lower symmetry was looked for, except any that an order of spins or orbitals brings, so the crystal may be unstable against one.", "The hull is built from a list of measured and predicted phases of these elements, in the same method. Most of those were relaxed by a learned potential and then loosely by DFT, which in a few left the potential's cell as it was.", "A label such as Ba1 counts that element's sites, in the structure's order.", "The formation energy is relative to bcc Ba, N₂ molecules, solid Br₂ and Cl₂ molecules.", "The gap in r²SCAN+rVV10 is typically 20 to 30% too narrow, by our tests."], "caution": "Some of these results are doubtful; see the notes after them.", "values": {"formation_energy_eV_per_atom": -1.548, "energy_above_hull_meV_per_atom": 3, "cohesive_energy_eV_per_atom": 4.22, "band_gap_eV": 1.2, "gap_is_direct": true, "least_direct_gap_eV": 1.2, "density_g_per_cm3": 5.19, "volume_Å3_per_atom": 28.3, "magnetic_order": "none", "dimensions_of_bonding": 3, "is_polar": false, "nearest_neighbours_Å": {"Ba–N": 2.76, "Ba–Cl": 3.36, "Ba–Br": 3.38}, "neighbours": {"Ba1": "3 N (1 at 2.76 and 2 at 2.78 Å) and 3 Br (2 at 3.41 and 1 at 3.42 Å) [BaN₃Br₃ octahedron, angles 73 to 95°]", "Ba2": "3 N (2 at 2.76 and 1 at 2.82 Å), 1 Cl at 3.38 Å and 2 Br at 3.39 Å [BaN₃ClBr₂ octahedron, angles 74 to 96°]", "Ba3": "3 N (1 at 2.77 and 2 at 2.81 Å), 2 Cl at 3.36 Å and 1 Br at 3.38 Å [BaN₃Cl₂Br octahedron, angles 75 to 95°]", "N1 and N2": "6 Ba at 2.76 to 2.82 Å", "Br": "6 Ba at 3.38 to 3.42 Å", "Cl": "6 Ba (4 at 3.36 and 2 at 3.38 Å)"}, "shortest_distances_of_other_pairs_Å": {"Ba–Ba": 3.74}, "lowest_mixture_of_other_formulas": [{"formula": "Ba2NBr", "space_group": "R-3m", "share_of_atoms": 0.667, "formation_energy_eV_per_atom": -1.494, "structure_is_from": "the Materials Project"}, {"formula": "Ba2NCl", "space_group": "R-3m", "share_of_atoms": 0.333, "formation_energy_eV_per_atom": -1.664, "structure_is_from": "the Materials Project"}], "energy_above_that_mixture_meV_per_atom": 3}, "structure": {"cell": {"a": 19.56, "b": 4.099, "c": 9.105, "beta": 111.48}, "sites": [["Ba", "4i", 0.1515, 0, 0.1199], ["Ba", "4i", 0.1797, 0, 0.5484], ["Ba", "4i", 0.4866, 0, 0.7806], ["N", "2a", 0, 0, 0], ["N", "4i", 0.3346, 0, 0.6645], ["Br", "4i", 0.333, 0, 0.1654], ["Cl", "2c", 0, 0, 0.5]], "relaxed_in": "r²SCAN+rVV10", "before_relaxation": {"source": "a calculated one from the Alexandria database", "space_group": "C2/m", "cell": {"a": 19.86, "b": 4.18, "c": 9.238, "beta": 111.13}, "sites": [["Ba", "4i", 0.1513, 0, 0.1195], ["Ba", "4i", 0.1798, 0, 0.548], ["Ba", "4i", 0.4867, 0, 0.7812], ["N", "2a", 0, 0, 0], ["N", "4i", 0.3346, 0, 0.6646], ["Br", "4i", 0.3329, 0, 0.1657], ["Cl", "2c", 0, 0, 0.5]]}}, "notes_on_the_results": {"notes": ["Through its 3 N and 3 Br, Ba1 shares edges with 12 Ba, and corners with 6 Ba (Ba–N/Br–Ba 179 to 180°). Through its 3 N, 2 Br and 1 Cl, Ba2 shares edges with 12 Ba, and corners with 6 Ba (Ba–N/Cl/Br–Ba 179 to 180°). Through its 3 N, 1 Br and 2 Cl, Ba3 shares edges with 12 Ba, and corners with 6 Ba (Ba–N/Cl/Br–Ba 179 to 180°).", "Another structure of this formula, one from the Materials Project in space group P-3m1, lies 3 meV per atom below the crystal, which counts as a tie, and has nearly the same volume.", "No moments survive from a start with parallel spins.", "The band gap is direct, at the zone-boundary point k = (1, 0, 0). The valence bands are as high at the zone-boundary point k = (0.5, 0.5, 0), to within 0.01 eV. Here k is in the reciprocal axes of the conventional cell."], "on_the_method": {"known_error": "On compounds with a large volume per atom in our tests, it missed measured formation enthalpies by 0.06 eV per atom and volumes by 1.7% on average. Its competing phases and elements may have used any of our builds. Put on one zero, their energies agreed within 0.13 meV per atom in nine of ten, but about one magnetic run in fifty ended in another state."}}, "run_times": {"relaxation_and_ground_state": ["The learned potential PET-MAD, first guess at the structure, which DFT may not use (12 atoms): 12 s on 4 vCPUs (AMD EPYC).", "r²SCAN+rVV10 single point (12 atoms, 24 k-points, spin-polarised): 15 s on 4 vCPUs (Intel Xeon).", "r²SCAN+rVV10 single point (12 atoms, 108 k-points): 10 s on 16 vCPUs (Intel Xeon).", "r²SCAN+rVV10 relaxation (12 atoms, 24 k-points, 5 steps): 10 s on 16 vCPUs (Intel Xeon).", "r²SCAN+rVV10 single point with band energies, 2 runs (12 atoms, 36 k-points): 10 s (bands at 29 k-points) and 15 s (bands at 66 k-points) on 16 vCPUs (Intel Xeon).", "Together these used 14 vCPU-minutes."]}}